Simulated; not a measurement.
{"formula": "MgGa4O7", "space_group": "C2/c", "property": "Seebeck coefficient against doping and temperature", "of": {"carriers": "holes"}, "method": {"name": "Boltzmann equation at a constant relaxation time, on HSE06's bands with spin–orbit coupling, as our own script fitted them to its levels and r²SCAN's", "program": "The DFT code and BoltzTraP2 26.3.1", "known_error": "In our only tests with gaps over 1 eV in r²SCAN, on three oxides and TiCoSb, whose gaps reach 2.2 eV, it fell short of all 14 measured coefficients, typically by a third."}, "notes": ["BoltzTraP2 interpolated the bands from 108 k-points that symmetry leaves distinct, and misses further points near the edges by about 2 meV.", "Each mass is that of one parabolic band with as many holes and the same conductivity or Seebeck coefficient.", "The values without an axis are for grains of all orientations side by side. In so low a symmetry the axes are the conductivity's principal ones, which are found anew at each doping and temperature.", "While one sign of carrier conducts, the coefficient depends on how the relaxation time changes with energy, and not on its length. The second set of values has scattering in proportion to the density of states, which in doped crystals missed measurements by more, nearly always falling short, and sometimes had the wrong sign.", "Doping only moves the Fermi level in the static crystal's bands, which is crude at 10²¹ per cm³. Phonon drag and polarons are left out, and whether the crystal can be so doped or so heated isn't calculated.", "The remaining notes are on the crystal's structure and ground state.", "The gap in r²SCAN is typically 20 to 30% too narrow, by our tests."], "caution": "Some of these results are doubtful; see the notes after them.", "values": {"net_doping_per_cm3": [1e+18, 1e+19, 1e+20, 1e+21], "seebeck_coefficient_microvolt_per_K": {"300 K": [617, 420, 233, 94], "600 K": [752, 554, 357, 174], "900 K": [817, 619, 421, 230]}, "seebeck_coefficient_with_scattering_by_density_of_states_microvolt_per_K": {"300 K": [537, 340, 152, -6], "600 K": [670, 472, 275, 89], "900 K": [741, 542, 344, 153]}, "seebeck_coefficient_by_axis_microvolt_per_K": {"best conducting": {"300 K": [606, 409, 220, 77], "600 K": [730, 532, 335, 149], "900 K": [789, 591, 393, 204]}, "second": {"300 K": [628, 431, 242, 141], "600 K": [807, 609, 413, 230], "900 K": [872, 674, 476, 278]}, "third": {"300 K": [654, 457, 272, 94], "600 K": [751, 552, 356, 170], "900 K": [806, 607, 410, 216]}}, "conductivity_over_relaxation_time_1e18_per_ohm_m_s": {"300 K": [0.0098, 0.097, 0.88, 4.7], "600 K": [0.0035, 0.035, 0.34, 2.6], "900 K": [0.0021, 0.021, 0.2, 1.8]}, "conductivity_over_relaxation_time_by_axis_1e18_per_ohm_m_s": {"best conducting": {"300 K": [0.02, 0.2, 1.7, 8.5], "600 K": [0.0062, 0.062, 0.59, 4.4], "900 K": [0.0033, 0.033, 0.32, 2.7]}, "second": {"300 K": [0.0049, 0.048, 0.45, 3.1], "600 K": [0.0024, 0.024, 0.24, 2.1], "900 K": [0.0019, 0.019, 0.19, 1.8]}, "third": {"300 K": [0.0047, 0.047, 0.44, 2.5], "600 K": [0.0018, 0.018, 0.17, 1.4], "900 K": [0.001, 0.01, 0.1, 0.9]}}, "fermi_level_below_the_valence_band_top_eV": {"300 K": [-0.12, -0.06, 0.0, 0.08], "600 K": [-0.35, -0.23, -0.11, 0.02], "900 K": [-0.59, -0.41, -0.23, -0.05]}, "conductivity_mass_in_electron_masses": {"300 K": [2.9, 2.9, 3.2, 6.0], "600 K": [8.1, 8.2, 8.4, 11], "900 K": [14, 14, 14, 16]}, "seebeck_mass_in_electron_masses": {"300 K": [2.6, 2.6, 2.7, 3.3], "600 K": [3.7, 3.7, 3.7, 3.8], "900 K": [4.1, 4.1, 4.1, 4.1]}, "highest_power_factor_over_relaxation_time_1e10_W_per_m_K2_s": {"300 K": 5.4, "600 K": 8.0, "900 K": 9.6}, "doping_at_that_power_factor_per_cm3": {"300 K": 3e+20, "600 K": 9e+20, "900 K": 1e+21}, "seebeck_coefficient_at_that_power_factor_microvolt_per_K": {"300 K": 166, "600 K": 186, "900 K": 230}, "gap_of_these_bands_eV": 4.51}, "structure": {"cell": {"a": 12.581, "b": 8.856, "c": 5.471, "beta": 104.97}, "sites": [["Mg", "4e", 0, 0.2194, 0.25], ["Ga", "8f", 0.1212, 0.4359, 0.7133], ["Ga", "8f", 0.1465, 0.0836, 0.8319], ["O", "4e", 0, 0.4541, 0.25], ["O", "8f", 0.1014, 0.2414, 0.6141], ["O", "8f", 0.1053, 0.0849, 0.1302], ["O", "8f", 0.1994, 0.4364, 0.0553]], "relaxed_in": "r²SCAN", "starting_structure": "a guess, made by putting other elements into another crystal's structure, and relaxing or resizing it with learned potentials"}, "ground_state": {"method": "r²SCAN", "program": "dft", "energy_above_hull_meV_per_atom": 41, "magnetic_order": "none"}, "notes_on_the_results": {"notes": ["The bands are r²SCAN's, corrected by a fit to HSE06's own levels at 36 k-points. Near the edges the fit misses a point that is left out of it by about 6 meV, on average.", "The bands have a gap of 4.51 eV, against a gap of 3.36 eV in r²SCAN with spin–orbit coupling.", "Within 0.3 eV of their top, the valence bands have maxima at Γ (one valley), at a point near k = (0.53, 0, 0.26) (2 valleys, 0.11 eV lower), at the zone-boundary point k = (1, 0, 0) (one valley, 0.13 eV lower), at a point near k = (0.22, 0.25, −0.31) (2 valleys, 0.14 eV lower) and further off at other points. Here k is in the reciprocal axes of the conventional cell. Valleys with a barrier of under 15 meV between them count as one.", "The highest power factor is sought among the dopings of 10¹⁷ to 10²¹ per cm³ that give the coefficient the carriers' own sign, and leave the Fermi level within 0.5 eV of the gap. At 900 K it is still rising at one of those limits."]}, "run_times": {"this_property": ["r²SCAN+SOC single point with band energies, 4 runs (24 atoms, 36 k-points): from 14 s (bands at 6 k-points) to 37 s (bands at 56 k-points) on 16 vCPUs (AMD EPYC), summing to 1.9 min.", "Gaussian-process model of a hybrid's correction to the bands, 3 runs: 1 to 2 s each on 4 vCPUs, summing to 4 s.", "HSE06+SOC single point with band energies, 3 runs (24 atoms, 12 k-points, light settings): from 71 s to 80 s (both of those: bands at 9 k-points) on 32 vCPUs (AMD EPYC), summing to 3.8 min.", "BoltzTraP2, band interpolation and Boltzmann transport (24 atoms, 15 bands, 108 irreducible k-points): 8 s on 4 vCPUs (AMD EPYC).", "BoltzTraP2, band interpolation and search for valleys (24 atoms, 15 bands, 108 irreducible k-points): 3 s on 4 vCPUs (AMD EPYC).", "Together these used 2.6 vCPU-hours."]}}